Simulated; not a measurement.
{"subject": "Diffusion of P in place of Si, with one Si vacancy, along the coincidence interface of Si-terminated CoSi2(111) with Ta-terminated WC-type TaN(0001)", "series": ["Vacancies, alone or with a guest, diffusing along the coincidence interface of Si-terminated CoSi2(111) with Ta-terminated WC-type TaN(0001), in which the moving element changes", "Diffusion of P in place of Si, with one Si vacancy, along interfaces of CoSi2 (fluorite), in which the liner or cap changes"], "method": "Plane-wave PAW r²SCAN, at a cutoff of 510 eV, with no spin–orbit coupling, zero-point energy, tunnelling or entropy. The periodic cell has 189 sites and one defect, 9.9 Å from its images. Its size is fixed, as are the atoms at its second interface, 15.5 Å away through the CoSi2 and 11.0 Å on the other side. The perfect crystal's cell has 96 sites, and meshes that are about as dense. The perfect crystal's lowest form was also relaxed in r²SCAN in a cell of 324 sites. That changes its lowest energy by -0.11 eV in r²SCAN, and the segregation energies count from there. PBEsol and RPBE take r²SCAN's change. The perfect crystal's barriers are still the smaller cell's. A learned potential proposed the defect's forms and the hops between them, some of several atoms at once, from 4.5 Å into the CoSi2, where heights are negative, to 1.0 Å beyond the interface. The guest wasn't tried on the sites of the TaN or inside that, where it may lie lower. An optimiser of ours then relaxed on r²SCAN's forces the forms that might be lowest, and the forms and saddles of the lowest routes, aiming at 0.03 eV/Å, on 4 k-points and with a Gaussian smearing of 0.25 eV. Those runs had no spin. It passed by those of the host's hops that the potential, corrected by the case's DFT results, put about 0.3 eV or more under their route's top. For some lesser hop it found only a path that stays under the route's top, and no saddle. Hops in which atoms pass from site to site in a ring round the cell, or that take an antisite about half its width from the rest of the defect, were left out. Each relaxed hop was traced from end to end, in steps that move no atom by more than about 1 Å, so a short one may have no points but its ends and its top. No frequencies were calculated. Each energy is a single point on 24 k-points, with a search for lower electronic states, extrapolated from a smearing of 0.15 eV. There the program solves a few k-points and interpolates to the rest, and the search's trials take a coarser mesh. The other methods are such single points on r²SCAN's deciding structures, on 24 k-points, scaled to their own volume of CoSi2: PBEsol (480 eV, lengths × 0.9993) and RPBE (480 eV, lengths × 1.0144). Lengths, charges and moments are r²SCAN's. A route is a chain of hops that carries P on without end, at least partly along the named direction, and its migration barrier is its highest point over that defect's lowest form. A guest and its vacancy or extra atom travel together, within about half the cell's width, so routes on which they part are left out. Of the host's atoms only Si was sent from site to site, so forms and routes with antisites weren't sought, though any that turned up count. They could raise or lower the barrier. Each migration barrier counts from the lowest state in its own cell, so where the interface binds the mover it can have a higher one than the crystal and still carry more.", "known_errors": "In random cases without a gap, a second search, twice as hard and on another potential, changed the easiest direction's value by 0.03 eV on average (2% of the mean value), and by over 0.1 eV in 4 of 32, and the other direction's by 0.02 eV on average (1% of the mean value), and by over 0.1 eV in 3 of 32. In tests, mostly of metals' grain boundaries, a new search in a cell of about twice the area changed the easiest direction's value by 0.15 eV on average (8% of the mean value), and by over 0.1 eV in 7 of 12, and the other direction's by 0.13 eV on average (6% of the mean value), and by over 0.1 eV in 3 of 11. One ordered boundary or interface at 0 K isn't a real one, which is more disordered and has many routes. ", "lab_check": "This sort missed its lab check, of activation energies along wires' interfaces. Differences between liners or caps were off by 0.39 eV, or 128% of their measured size. Real liners and caps are often amorphous, and ours are crystals.", "clean_interface": {"method": "r²SCAN", "surface_cells_of_wire_and_partner": [7, 12], "angle_between_their_shortest_lattice_vectors_deg": 10.9, "wire_strain_percent": 0, "partner_principal_strains_percent": [-2.2, -2.2], "wire_thickness_A": 15.5, "partner_thickness_A": 11.0, "wire_atoms_in_a_full_layer": 21, "wire_atoms_added_at_the_interface": 0, "wires_outer_layers": [{"atoms": 21, "spacing_from_the_partners_first_layer_A": 2.78}], "pairs_across_the_interface": {"Co-N": {"shortest_A": 3.96}, "Co-Ta": {"shortest_A": 2.75, "within_3.55_A": {"pairs_per_nm2": 21.0, "mean_A": 3.06}}, "Si-N": {"shortest_A": 3.57}, "Si-Ta": {"shortest_A": 2.42, "within_3.37_A": {"pairs_per_nm2": 25.7, "mean_A": 2.79}}}, "a_layer_of_the_wire": "It has 3 planes, over which its values are means. The outermost plane is 2.15 Å from the partner's first layer.", "work_of_separation_J_m2": 3.88, "work_of_parting_one_layer_within_the_wire_J_m2": 2.96, "found_by": "learned potentials' searches over translations and the number of the wire's formula units, with the lowest forms relaxed in r²SCAN. The orientation and termination were chosen, and the interface was kept sharp."}, "in_the_perfect_crystal": [{"defect": "P in place of Si, with one Si vacancy", "searched": {"PET-MAD": {"starts": 105, "forms": 16, "paths": 53}, "r²SCAN": {"forms": 4, "paths": 4, "further_tops_looked_at": 1}}, "forms": [{"form": "A", "P": {"neighbours_A": {"Co": [2.22, 2.22, 2.23, 2.24], "Si": [2.67, 2.67, 2.67, 2.68, 2.68]}, "next_atom_beyond_those_A": 3.68, "Voronoi_volume_A3": 13.5, "from_the_nearest_Si_site_A": 0.02, "Bader_charge_e": -0.4}, "emptiest_Si_site_before_it_was_emptied": {"neighbours_A": {"Co": [2.3, 2.3, 2.3, 2.3], "Si": [2.66, 2.66, 2.66, 2.66, 2.66, 2.66]}, "next_atom_beyond_those_A": 3.76, "Voronoi_volume_A3": 13.5}, "nearest_atom_to_that_site_now_A": 2.14, "P_to_that_A": 2.68, "over_the_lowest_form_eV": {"r²SCAN": 0.0}}, {"form": "B", "P": {"neighbours_A": {"Co": [2.19, 2.2, 2.24, 2.32], "Si": [2.6, 2.63, 2.71, 2.78, 2.79]}, "next_atom_beyond_those_A": 3.7, "Voronoi_volume_A3": 14.5, "from_the_nearest_Si_site_A": 0.08, "Bader_charge_e": -0.44}, "emptiest_Si_site_before_it_was_emptied": {"neighbours_A": {"Co": [2.3, 2.3, 2.3, 2.3], "Si": [2.66, 2.66, 2.66, 2.66, 2.66, 2.66]}, "next_atom_beyond_those_A": 3.76, "Voronoi_volume_A3": 13.5}, "nearest_atom_to_that_site_now_A": 2.15, "P_to_that_A": 2.64, "host_atoms_well_off_their_sites": 1, "over_the_lowest_form_eV": {"r²SCAN": 1.07}}], "main_hops": [{"hop": 1, "between_forms": ["B", "B"], "atoms_that_move_A": [["P", 2.62]], "P_at_the_top": {"neighbours_A": {"Co": [2.19, 2.19], "Si": [2.41, 2.47]}, "next_atom_beyond_those_A": 2.72, "Voronoi_volume_A3": 15.6, "Bader_charge_e": -0.57}, "top_over_its_two_ends_eV": {"r²SCAN": [0.57, 0.57]}, "top_over_the_lowest_form_eV": {"r²SCAN": 1.64}}, {"hop": 2, "between_forms": ["A", "B"], "atoms_that_move_A": [["Co", 2.5]], "Co_at_the_top": {"neighbours_A": {"P": [2.1], "Si": [2.18, 2.18]}, "next_atom_beyond_those_A": 2.7, "Voronoi_volume_A3": 14.9, "Bader_charge_e": -0.12, "moment_muB": 1.21}, "top_over_its_two_ends_eV": {"r²SCAN": [1.98, 0.9]}, "top_over_the_lowest_form_eV": {"r²SCAN": 1.98}}, {"hop": 3, "between_forms": ["A", "one that isn't listed"], "atoms_that_move_A": [["Si", 2.73]], "Si_at_the_top": {"neighbours_A": {"Co": [2.12, 2.13]}, "next_atom_beyond_those_A": 2.61, "Voronoi_volume_A3": 15.5, "Bader_charge_e": 0.8}, "top_over_the_lowest_form_eV": {"r²SCAN": 2.0}}], "lowest_route_in_any_direction": {"hops_in_a_repeat": 10, "repeat_A": 3.76, "highest_hop": 3, "migration_barrier_eV": {"r²SCAN": 2.0, "PBEsol": 1.88, "RPBE": 1.77}}}], "at_the_interface": [{"defect": "P in place of Si, with one Si vacancy", "searched": {"PET-MAD": {"starts": 691, "forms": 506, "paths": 574}, "r²SCAN": {"forms": 37, "paths": 19, "further_tops_looked_at": 6}}, "forms": [{"form": "A", "P": {"height_A": -0.92, "neighbours_A": {"Co": [2.17, 2.22, 2.32], "Ta": [2.45, 2.68, 2.74], "Si": [2.63, 2.68, 2.79]}, "next_atom_beyond_those_A": 3.47, "Voronoi_volume_A3": 13.5, "from_the_nearest_Si_site_A": 0.15, "Bader_charge_e": -0.82}, "emptiest_Si_site_before_it_was_emptied": {"height_A": -1.19, "neighbours_A": {"Co": [2.15, 2.26, 2.28], "Si": [2.39, 2.52, 2.67], "Ta": [2.42]}, "next_atom_beyond_those_A": 3.28, "Voronoi_volume_A3": 13.6}, "nearest_atom_to_that_site_now_A": 1.85, "P_to_that_A": 3.57, "over_the_lowest_form_eV": {"r²SCAN": 0.0}}, {"form": "B", "P": {"height_A": -0.93, "neighbours_A": {"Co": [2.16, 2.22, 2.32], "Ta": [2.43, 2.7, 2.77], "Si": [2.57, 2.69, 2.81]}, "next_atom_beyond_those_A": 3.48, "Voronoi_volume_A3": 13.4, "from_the_nearest_Si_site_A": 0.13, "Bader_charge_e": -0.83}, "emptiest_Si_site_before_it_was_emptied": {"height_A": -1.19, "neighbours_A": {"Co": [2.15, 2.26, 2.28], "Si": [2.39, 2.52, 2.67], "Ta": [2.42]}, "next_atom_beyond_those_A": 3.28, "Voronoi_volume_A3": 13.6}, "nearest_atom_to_that_site_now_A": 1.79, "P_to_that_A": 4.22, "over_the_lowest_form_eV": {"r²SCAN": 0.02}}, {"form": "C", "P": {"height_A": -1.04, "neighbours_A": {"Co": [2.12, 2.17, 2.32], "Si": [2.54, 2.55], "Ta": [2.56]}, "next_atom_beyond_those_A": 2.72, "Voronoi_volume_A3": 14.3, "from_the_nearest_Si_site_A": 1.38, "Bader_charge_e": -0.73}, "emptiest_Si_site_before_it_was_emptied": {"height_A": -1.19, "neighbours_A": {"Co": [2.15, 2.26, 2.28], "Si": [2.39, 2.52, 2.67], "Ta": [2.42]}, "next_atom_beyond_those_A": 3.28, "Voronoi_volume_A3": 13.6}, "nearest_atom_to_that_site_now_A": 1.82, "P_to_that_A": 2.24, "over_the_lowest_form_eV": {"r²SCAN": 0.84}}, {"form": "D", "P": {"height_A": -2.61, "neighbours_A": {"Co": [2.19, 2.23, 2.28, 2.35], "Si": [2.43, 2.5, 2.53, 2.66, 2.73, 2.84]}, "next_atom_beyond_those_A": 3.59, "Voronoi_volume_A3": 12.6, "from_the_nearest_Si_site_A": 0.24, "Bader_charge_e": -0.52}, "emptiest_Si_site_before_it_was_emptied": {"height_A": -1.04, "neighbours_A": {"Co": [2.17, 2.24, 2.27], "Si": [2.44, 2.59, 2.74], "Ta": [2.47]}, "next_atom_beyond_those_A": 2.76, "Voronoi_volume_A3": 13.0}, "nearest_atom_to_that_site_now_A": 1.67, "P_to_that_A": 4.85, "over_the_lowest_form_eV": {"r²SCAN": 1.4}}, {"form": "E", "P": {"height_A": -1.23, "neighbours_A": {"Co": [2.12, 2.18, 2.19], "Ta": [2.37], "Si": [2.43, 2.51, 2.58]}, "next_atom_beyond_those_A": 3.42, "Voronoi_volume_A3": 13.0, "from_the_nearest_Si_site_A": 0.13, "Bader_charge_e": -0.75}, "emptiest_Si_site_before_it_was_emptied": {"height_A": -3.92, "neighbours_A": {"Co": [2.29, 2.31, 2.32, 2.46], "Si": [2.6, 2.6, 2.64, 2.67, 2.7, 2.71]}, "next_atom_beyond_those_A": 3.59, "Voronoi_volume_A3": 13.7}, "nearest_atom_to_that_site_now_A": 2.19, "P_to_that_A": 3.5, "over_the_lowest_form_eV": {"r²SCAN": 1.7}}, {"form": "F", "P": {"height_A": -2.55, "neighbours_A": {"Co": [2.19, 2.19, 2.23, 2.43], "Si": [2.41, 2.47, 2.54, 2.72]}, "next_atom_beyond_those_A": 2.79, "Voronoi_volume_A3": 12.6, "from_the_nearest_Si_site_A": 0.17, "Bader_charge_e": -0.53}, "emptiest_Si_site_before_it_was_emptied": {"height_A": -2.44, "neighbours_A": {"Co": [2.26, 2.34, 2.35, 2.38], "Si": [2.56, 2.56, 2.59, 2.63, 2.63, 2.64]}, "next_atom_beyond_those_A": 3.31, "Voronoi_volume_A3": 12.9}, "nearest_atom_to_that_site_now_A": 2.15, "P_to_that_A": 3.61, "over_the_lowest_form_eV": {"r²SCAN": 2.29}}], "main_hops": [{"hop": 1, "between_forms": ["C", "E"], "atoms_that_move_A": [["Si", 2.48], ["P", 2.12]], "P_at_the_top": {"height_A": -1.23, "neighbours_A": {"Co": [2.11, 2.21, 2.26], "Ta": [2.38], "Si": [2.55, 2.58, 2.67]}, "next_atom_beyond_those_A": 3.34, "Voronoi_volume_A3": 13.7, "Bader_charge_e": -0.67}, "top_over_its_two_ends_eV": {"r²SCAN": [1.88, 1.02]}, "top_over_the_lowest_form_eV": {"r²SCAN": 2.72}}, {"hop": 2, "between_forms": ["F", "one that isn't listed"], "atoms_that_move_A": [["Si", 2.44], ["Co", 0.81]], "Si_at_the_top": {"height_A": -1.93, "neighbours_A": {"Co": [2.15, 2.17]}, "next_atom_beyond_those_A": 2.4, "Voronoi_volume_A3": 14.9, "Bader_charge_e": 0.65}, "top_over_the_lowest_form_eV": {"r²SCAN": 3.07}}, {"hop": 3, "between_forms": ["D", "F"], "atoms_that_move_A": [["Si", 2.76]], "Si_at_the_top": {"height_A": -1.27, "neighbours_A": {"Co": [2.13, 2.13]}, "next_atom_beyond_those_A": 2.55, "Voronoi_volume_A3": 15.6, "Bader_charge_e": 0.36}, "top_over_its_two_ends_eV": {"r²SCAN": [1.72, 0.83]}, "top_over_the_lowest_form_eV": {"r²SCAN": 3.12}}], "lowest_route_along_[-101]": {"hops_in_a_repeat": 24, "repeat_A": {"[-101]": 9.4, "[1-21]": 3.26}, "highest_hop": 3, "migration_barrier_eV": {"r²SCAN": 3.12, "PBEsol": 2.78, "RPBE": 2.6}}, "lowest_route_along_[1-21]": {"hops_in_a_repeat": 24, "repeat_A": {"[-101]": 9.4, "[1-21]": 3.26}, "highest_hop": 3, "migration_barrier_eV": {"r²SCAN": 3.12, "PBEsol": 2.78, "RPBE": 2.6}}}], "result": {"in the perfect crystal": {"migration_barrier_eV": {"r²SCAN": 2.0, "PBEsol": 1.88, "RPBE": 1.77}}, "along [-101]": {"migration_barrier_eV": {"r²SCAN": 3.12, "PBEsol": 2.78, "RPBE": 2.6}}, "along [1-21]": {"migration_barrier_eV": {"r²SCAN": 3.12, "PBEsol": 2.78, "RPBE": 2.6}}, "segregation_energy_eV_negative_if_bound": {"r²SCAN": -1.81, "PBEsol": -1.83, "RPBE": -1.51}, "easiest_top_over_the_lowest_state_in_the_perfect_crystal_eV": {"r²SCAN": 1.3, "PBEsol": 0.95, "RPBE": 1.09}, "easiest_direction_less_the_perfect_crystal_eV": {"r²SCAN": 1.12, "PBEsol": 0.9, "RPBE": 0.83}, "agreement": "The methods agree on the sign. In r²SCAN, PBEsol and RPBE the migration barrier is higher along the interface. They span 0.29 eV, or 26% of the largest.", "with_the_segregation_energy_counted": {"about": "That difference plus the segregation energy is the change in the activation energy of the flux that this defect carries, while it's dilute and in equilibrium with the perfect crystal. A strongly bound one soon fills its sites, and then gains less. Another defect may carry more.", "easiest_direction_less_the_perfect_crystal_eV": {"r²SCAN": -0.7, "PBEsol": -0.93, "RPBE": -0.67}, "agreement": "The methods agree on the sign. In r²SCAN, PBEsol and RPBE that flux has a lower activation energy along the interface. They span 0.26 eV, or 28% of the largest."}, "log10_rates": {"about": "The common logarithm of (kT/h) exp(−E/kT), per second, with that migration barrier as E. The prefactor is assumed, and entropies and correlation are left out, so it may be off by a few powers of ten. It's for a defect that is already there.", "at_100_C": {"easiest direction": {"r²SCAN": -29.2, "PBEsol": -24.7, "RPBE": -22.2, "spread": 7.0}, "perfect crystal": {"r²SCAN": -14.1, "PBEsol": -12.5, "RPBE": -11.0, "spread": 3.1}}, "at_400_C": {"easiest direction": {"r²SCAN": -10.2, "PBEsol": -7.7, "RPBE": -6.3, "spread": 3.9}, "perfect crystal": {"r²SCAN": -1.8, "PBEsol": -0.9, "RPBE": -0.1, "spread": 1.7}}}}, "structures": {"of": "P in place of Si, with one Si vacancy, at the interface, relaxed in r²SCAN", "cell_A": [[9.3964, 3.255, 0.0], [-7.5171, 6.51, 0.0], [-0.1639, 0.9145, 26.5371]], "interface_at_z_A": 13.27, "symbols": "Co Co Co Co Co Co Co N N N N N N N N N N N N Ta Ta Ta Ta Ta Ta Ta Ta Ta Ta Ta Ta Si Si Si Si Si Si Si Si Si Si Si Si Si Si Co Co Co Co Co Co Co Co Co Co Co Co Co Co Co Co Co Co Co Co Co Co Co Co Co Co Co Co Ta Ta Ta Ta Ta Ta Ta Ta Ta Ta Ta Ta N N N N N N N N N N N N Ta Ta Ta Ta Ta Ta Ta Ta Ta Ta Ta Ta N N N N N N N N N N N N Ta Ta Ta Ta Ta Ta Ta Ta Ta Ta Ta Ta Si Si Si Si Si Si Si Si Si Si Si Si Si Si Si Si Si Si Si Si Si Si Si Si Si Si Si Si Si Si Si Si Si Si Si Si Si Si Si Si Si Si Si Si Si Si Si Si Si Si Si Si Si Si P", "lowest_form_A": [[-0.28, 9.35, 25.7], [5.3, 6.03, 25.63], [-5.94, 5.94, 25.7], [-0.35, 2.76, 25.63], [-2.2, 6.02, 25.65], [3.42, 2.76, 26.13], [1.46, 6.03, 25.7], [3.73, 4.38, 21.62], [-0.01, 7.63, 21.68], [0.94, 4.9, 21.61], [1.87, 2.2, 21.62], [-2.83, 8.19, 21.63], [-1.88, 5.46, 21.58], [-0.97, 2.74, 21.58], [-4.71, 6.03, 21.6], [5.61, 6.57, 21.57], [6.53, 3.84, 21.6], [1.85, 9.8, 21.67], [2.8, 7.1, 21.67], [5.26, 4.99, 23.02], [1.55, 8.18, 23.33], [2.44, 5.46, 23.11], [3.42, 2.76, 23.17], [-1.25, 8.77, 23.11], [-0.32, 5.97, 23.08], [0.57, 3.22, 23.02], [-3.07, 6.56, 23.03], [-2.21, 3.84, 23.08], [8.09, 4.4, 23.07], [-5.94, 7.06, 23.11], [4.4, 7.66, 23.07], [1.67, 10.32, 25.23], [-2.22, 3.85, 25.54], [-4.14, 7.26, 25.21], [1.7, 3.81, 25.21], [-0.37, 7.23, 25.24], [5.19, 3.73, 25.2], [3.33, 7.01, 25.23], [7.32, 3.99, 0.1], [-3.95, 4.06, 0.1], [1.69, 0.74, 0.13], [-0.13, 4.01, 0.1], [-2.02, 7.27, 0.14], [3.58, 4.04, 0.13], [1.71, 7.27, 0.1], [1.69, 7.25, 2.37], [7.32, 4.0, 2.36], [-3.94, 4.0, 2.36], [1.65, 0.72, 2.4], [-0.19, 3.99, 2.36], [-2.03, 7.23, 2.41], [3.57, 4.03, 2.4], [3.54, 6.14, 5.49], [1.65, 9.39, 5.49], [-2.1, 2.89, 5.48], [-3.98, 6.14, 5.49], [1.67, 2.88, 5.49], [-0.21, 6.13, 5.5], [5.44, 2.88, 5.49], [5.41, 5.01, 8.6], [3.52, 8.24, 8.57], [-0.28, 1.79, 8.56], [-2.12, 5.04, 8.61], [3.55, 1.79, 8.58], [1.64, 5.04, 8.62], [-0.24, 8.26, 8.62], [7.25, 3.81, 11.82], [-3.93, 3.85, 11.82], [-5.96, 7.13, 11.4], [-0.25, 3.98, 11.85], [-2.16, 7.13, 11.88], [3.48, 3.98, 11.8], [1.6, 7.2, 11.87], [5.33, 4.94, 14.12], [1.58, 8.14, 14.4], [2.44, 5.46, 14.33], [3.44, 2.79, 14.31], [-1.2, 8.7, 14.36], [-0.32, 6.03, 14.27], [0.55, 3.33, 14.41], [-3.08, 6.62, 14.42], [-2.19, 3.92, 14.35], [8.13, 4.38, 14.33], [-5.95, 7.12, 14.25], [4.41, 7.66, 14.32], [3.76, 4.39, 15.75], [0.01, 7.63, 15.84], [0.91, 4.94, 15.82], [1.88, 2.23, 15.79], [-2.8, 8.22, 15.83], [-1.87, 5.5, 15.84], [-0.98, 2.77, 15.82], [-4.7, 6.03, 15.8], [5.62, 6.57, 15.76], [6.57, 3.86, 15.76], [1.88, 9.82, 15.8], [2.82, 7.08, 15.82], [5.31, 4.94, 17.2], [1.56, 8.19, 17.28], [2.5, 5.48, 17.25], [3.44, 2.77, 17.24], [-1.26, 8.74, 17.26], [-0.32, 6.02, 17.26], [0.62, 3.3, 17.26], [-3.14, 6.57, 17.27], [-2.21, 3.85, 17.25], [8.13, 4.39, 17.25], [-5.96, 7.11, 17.24], [4.37, 7.65, 17.24], [3.75, 4.39, 18.7], [-0.01, 7.65, 18.73], [0.93, 4.93, 18.71], [1.87, 2.21, 18.71], [-2.83, 8.2, 18.72], [-1.89, 5.48, 18.71], [-0.96, 2.76, 18.71], [-4.72, 6.02, 18.7], [5.62, 6.56, 18.69], [6.56, 3.85, 18.7], [1.87, 9.81, 18.72], [2.81, 7.1, 18.73], [5.3, 4.93, 20.14], [1.55, 8.18, 20.23], [2.49, 5.47, 20.18], [3.43, 2.76, 20.18], [-1.27, 8.72, 20.18], [-0.32, 6.01, 20.18], [0.62, 3.3, 20.16], [-3.15, 6.56, 20.16], [-2.21, 3.84, 20.15], [8.12, 4.38, 20.17], [-5.97, 7.1, 20.18], [4.36, 7.65, 20.17], [-5.83, 5.08, 1.6], [-0.19, 1.82, 1.59], [-2.06, 5.09, 1.59], [3.56, 1.82, 1.8], [1.68, 5.09, 1.6], [-0.18, 8.35, 1.6], [5.44, 5.1, 1.59], [1.66, 9.4, 3.2], [-2.08, 2.91, 3.18], [-3.95, 6.15, 3.19], [1.68, 2.91, 3.19], [-0.17, 6.14, 3.2], [5.45, 2.91, 3.19], [3.57, 6.19, 3.19], [-3.98, 3.97, 4.7], [-5.86, 7.22, 4.72], [-0.21, 3.97, 4.7], [-2.09, 7.22, 4.72], [3.55, 3.97, 4.72], [1.66, 7.22, 4.71], [7.3, 3.98, 4.69], [3.53, 8.3, 6.25], [-0.22, 1.8, 6.25], [-2.1, 5.05, 6.28], [3.55, 1.8, 6.26], [1.66, 5.05, 6.29], [-0.22, 8.29, 6.29], [5.42, 5.05, 6.27], [-2.14, 2.88, 7.79], [-3.99, 6.12, 7.79], [1.64, 2.88, 7.8], [-0.24, 6.11, 7.8], [5.42, 2.86, 7.79], [3.52, 6.08, 7.8], [1.63, 9.35, 7.79], [-3.97, 3.94, 9.39], [-5.88, 7.2, 9.18], [-0.25, 3.97, 9.4], [-2.12, 7.18, 9.42], [3.5, 3.95, 9.39], [1.62, 7.18, 9.41], [7.28, 3.89, 9.39], [-0.26, 1.82, 10.79], [-2.08, 5.05, 10.92], [3.49, 1.72, 10.83], [1.56, 5.06, 10.93], [-0.29, 8.14, 10.91], [5.4, 4.98, 10.85], [3.5, 8.21, 10.81], [-2.07, 2.69, 12.2], [-4.2, 6.07, 12.26], [1.66, 2.7, 12.26], [5.26, 2.84, 12.18], [3.57, 6.15, 12.19], [1.71, 9.47, 12.34]], "top_of_the_easiest_route_A": [[-0.28, 9.35, 25.7], [5.3, 6.03, 25.63], [-5.94, 5.94, 25.7], [-0.35, 2.76, 25.63], [-2.2, 6.02, 25.65], [3.42, 2.76, 26.13], [1.46, 6.03, 25.7], [3.73, 4.38, 21.62], [-0.01, 7.63, 21.68], [0.94, 4.9, 21.61], [1.87, 2.2, 21.62], [-2.83, 8.19, 21.63], [-1.88, 5.46, 21.58], [-0.97, 2.74, 21.58], [-4.71, 6.03, 21.6], [5.61, 6.57, 21.57], [6.53, 3.84, 21.6], [1.85, 9.8, 21.67], [2.8, 7.1, 21.67], [5.26, 4.99, 23.02], [1.55, 8.18, 23.33], [2.44, 5.46, 23.11], [3.42, 2.76, 23.17], [-1.25, 8.77, 23.11], [-0.32, 5.97, 23.08], [0.57, 3.22, 23.02], [-3.07, 6.56, 23.03], [-2.21, 3.84, 23.08], [8.09, 4.4, 23.07], [-5.94, 7.06, 23.11], [4.4, 7.66, 23.07], [1.67, 10.32, 25.23], [-2.22, 3.85, 25.54], [-4.14, 7.26, 25.21], [1.7, 3.81, 25.21], [-0.37, 7.23, 25.24], [5.19, 3.73, 25.2], [3.33, 7.01, 25.23], [7.32, 3.99, 0.1], [-3.95, 4.06, 0.1], [1.69, 0.74, 0.13], [-0.13, 4.01, 0.1], [-2.02, 7.27, 0.14], [3.58, 4.04, 0.13], [1.71, 7.27, 0.1], [1.73, 7.32, 2.36], [7.36, 4.07, 2.36], [-3.89, 4.05, 2.36], [1.7, 0.78, 2.39], [-0.15, 4.04, 2.36], [-1.99, 7.29, 2.39], [3.6, 4.1, 2.39], [3.63, 6.26, 5.46], [1.75, 9.55, 5.5], [-1.97, 3.0, 5.54], [-3.86, 6.26, 5.45], [1.73, 3.0, 5.5], [-0.11, 6.28, 5.47], [5.52, 3.03, 5.45], [5.54, 5.27, 8.5], [3.7, 8.46, 8.46], [-0.08, 1.95, 8.86], [-1.92, 5.23, 8.59], [3.71, 2.0, 8.49], [1.75, 5.2, 8.56], [-0.13, 8.5, 8.57], [7.25, 4.01, 11.89], [-3.84, 4.63, 11.72], [-6.04, 7.56, 11.13], [-0.07, 4.4, 12.01], [-2.17, 7.35, 11.88], [3.52, 4.23, 11.85], [1.92, 7.57, 11.4], [5.28, 4.86, 14.24], [1.55, 8.12, 14.33], [2.46, 5.43, 14.26], [3.43, 2.74, 14.29], [-1.22, 8.64, 14.34], [-0.4, 5.94, 14.44], [0.52, 3.29, 14.42], [-3.14, 6.5, 14.39], [-2.24, 3.84, 14.32], [8.11, 4.38, 14.34], [-5.99, 7.13, 14.31], [4.37, 7.65, 14.34], [3.7, 4.36, 15.75], [-0.01, 7.6, 15.85], [0.9, 4.89, 15.85], [1.86, 2.2, 15.81], [-2.83, 8.16, 15.81], [-1.93, 5.43, 15.87], [-1.0, 2.73, 15.85], [-4.74, 6.01, 15.81], [5.59, 6.53, 15.78], [6.55, 3.81, 15.78], [1.85, 9.78, 15.79], [2.79, 7.06, 15.79], [5.29, 4.91, 17.22], [1.54, 8.16, 17.27], [2.48, 5.45, 17.24], [3.42, 2.74, 17.24], [-1.28, 8.71, 17.26], [-0.34, 5.99, 17.29], [0.6, 3.28, 17.28], [-3.17, 6.54, 17.27], [-2.24, 3.82, 17.26], [8.11, 4.36, 17.26], [-5.98, 7.08, 17.26], [4.35, 7.62, 17.25], [3.73, 4.37, 18.7], [-0.02, 7.63, 18.73], [0.92, 4.91, 18.72], [1.86, 2.2, 18.71], [-2.84, 8.18, 18.72], [-1.9, 5.45, 18.72], [-0.97, 2.74, 18.71], [-4.73, 6.0, 18.71], [5.6, 6.54, 18.7], [6.55, 3.83, 18.7], [1.85, 9.79, 18.73], [2.79, 7.08, 18.72], [5.3, 4.92, 20.14], [1.54, 8.17, 20.23], [2.49, 5.46, 20.18], [3.42, 2.75, 20.18], [-1.27, 8.72, 20.18], [-0.33, 6.0, 20.18], [0.61, 3.29, 20.16], [-3.15, 6.55, 20.16], [-2.22, 3.83, 20.16], [8.11, 4.37, 20.17], [-5.98, 7.09, 20.18], [4.36, 7.64, 20.17], [-5.78, 5.12, 1.6], [-0.16, 1.87, 1.58], [-2.02, 5.13, 1.59], [3.62, 1.89, 1.8], [1.72, 5.14, 1.6], [-0.14, 8.4, 1.6], [5.48, 5.14, 1.58], [1.71, 9.49, 3.19], [-2.02, 2.98, 3.2], [-3.9, 6.22, 3.16], [1.72, 2.98, 3.19], [-0.12, 6.21, 3.17], [5.5, 2.99, 3.17], [3.62, 6.26, 3.17], [-3.86, 4.08, 4.69], [-5.76, 7.34, 4.7], [-0.12, 4.1, 4.69], [-1.99, 7.36, 4.7], [3.62, 4.09, 4.7], [1.75, 7.37, 4.69], [7.4, 4.11, 4.68], [3.65, 8.44, 6.18], [-0.11, 1.94, 6.36], [-1.98, 5.18, 6.26], [3.65, 1.93, 6.2], [1.76, 5.18, 6.24], [-0.13, 8.46, 6.25], [5.52, 5.2, 6.23], [-1.93, 3.04, 7.86], [-3.78, 6.29, 7.74], [1.78, 3.06, 7.79], [-0.1, 6.32, 7.76], [5.56, 3.1, 7.76], [3.64, 6.28, 7.76], [1.74, 9.58, 7.79], [-3.82, 4.16, 9.35], [-5.65, 7.37, 8.99], [-0.09, 4.17, 9.47], [-2.0, 7.4, 9.36], [3.7, 4.22, 9.38], [1.78, 7.39, 9.17], [7.31, 4.19, 9.44], [-1.88, 5.27, 10.85], [3.57, 2.08, 10.72], [1.78, 5.31, 10.82], [-0.19, 8.55, 10.8], [6.26, 5.89, 12.0], [-0.46, 2.22, 11.18], [-4.39, 6.72, 12.26], [1.73, 3.0, 12.22], [0.09, 6.67, 12.19], [5.31, 3.07, 12.16], [3.78, 6.43, 12.13], [1.8, 9.68, 12.26], [3.71, 8.62, 10.65]]}, "run_times": ["search for forms and paths on the learned potential PET-MAD (188 atoms): 25,568 s on 16 vCPUs (AMD EPYC 9755).", "r²SCAN relaxations of forms, paths and saddles in the DFT code, 17 runs (188 atoms): 12 to 349 s each on one H100.", "force constants on the learned potential PET-MAD, from which DFT's optimiser starts, 12 runs (188 atoms): 150 to 989 s each on 8 vCPUs (AMD EPYC 9755).", "search for forms and paths on the learned potential PET-MAD, 16 runs (95 to 188 atoms): 2 to 3,440 s each on 8 vCPUs (AMD EPYC, AMD EPYC 9755, Intel Xeon).", "r²SCAN single point, with a search for lower electronic states, in the DFT code, 12 runs (95 to 324 atoms): 56 to 96 s each on one H100.", "PBEsol stresses of the perfect crystal, for its lattice, in the DFT code (3 atoms): 6 s on 16 vCPUs (AMD EPYC).", "PBEsol single point, with a search for lower electronic states, in the DFT code, 4 runs (188 atoms): 31 to 35 s each on one H100.", "RPBE stresses of the perfect crystal, for its lattice, in the DFT code (3 atoms): 6 s on 16 vCPUs (AMD EPYC).", "RPBE single point, with a search for lower electronic states, in the DFT code, 4 runs (188 atoms): 33 to 38 s each on one H100.", "r²SCAN single point, with a search for lower electronic states, in the DFT code (189 atoms): 73 s on one H200.", "PBEsol single point, with a search for lower electronic states, in the DFT code (189 atoms): 31 s on one H200.", "RPBE single point, with a search for lower electronic states, in the DFT code (189 atoms): 32 s on one H200.", "r²SCAN relaxations of forms, paths and saddles in the DFT code, 6 runs (95 atoms): 347 to 1,019 s each on 8 vCPUs (AMD EPYC 9755, Intel Xeon).", "r²SCAN single point, with a search for lower electronic states, in the DFT code, 6 runs (95 to 96 atoms): 340 to 878 s each on 8 vCPUs (AMD EPYC, AMD EPYC 9755, Intel Xeon).", "r²SCAN single point, with a search for lower electronic states, in the DFT code, in which at least one calculation stopped for want of memory (95 atoms): 810 s on 8 vCPUs (Intel Xeon).", "PBEsol single point, with a search for lower electronic states, in the DFT code, 4 runs (95 to 96 atoms): 219 to 362 s each on 8 vCPUs (AMD EPYC, AMD EPYC 9755).", "RPBE single point, with a search for lower electronic states, in the DFT code, 4 runs (95 to 96 atoms): 174 to 457 s each on 8 vCPUs (AMD EPYC, AMD EPYC 9755).", "r²SCAN relaxation (95 atoms): 93 s on 8 vCPUs (AMD EPYC 9755).", "r²SCAN relaxation (323 atoms): 15 s on one H100."]}